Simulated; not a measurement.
{"formula": "TlTeF5", "space_group": "Pnma", "property": "lattice thermal conductivity", "of": {"temperature_K": 600}, "method": {"name": "the phonons' Boltzmann equation with three-phonon, four-phonon and isotope scattering, and wave-like tunnelling between branches, on forces from r²SCAN+rVV10", "program": "The DFT code, phono3py 4.13 and FourPhonon 1.3, with our own scripts for the force constants", "known_error": "In our tests near 300 K, some in PBEsol, crystals that were too anharmonic for this method or had imaginary modes came out at 0.3 to 4 times the measured value."}, "notes": ["An element's sites are numbered in the order in which the structure lists them.", "Wavevectors q are in the reciprocal axes of the conventional cell.", "The vibrations are calculated without spin–orbit coupling, which can shift them with such heavy atoms.", "The remaining notes are on the crystal's structure and ground state.", "Without spin–orbit coupling, the gap in r²SCAN+rVV10 of a halide of Tl or Pb is typically about 10% too narrow.", "With spin–orbit coupling a gap in r²SCAN+rVV10 is usually too narrow, so it needn't be nearer the real one than the gap without."], "caution": "Some of these results are doubtful; see the notes after them.", "values": {"conductivity_W_per_m_K": null}, "structure": {"cell": {"a": 16.563, "b": 6.104, "c": 4.615}, "sites": [["Tl", "4c", 0.0596, 0.25, 0.1858], ["Te", "4c", 0.3336, 0.25, 0.0358], ["F", "4c", 0.4262, 0.25, 0.7856], ["F", "8d", 0.0965, 0.5147, 0.7086], ["F", "8d", 0.1991, 0.5294, 0.2464]], "relaxed_in": "r²SCAN+rVV10", "starting_structure": "a measured one from the Crystallography Open Database"}, "ground_state": {"method": "r²SCAN+rVV10", "program": "dft", "energy_above_hull_meV_per_atom": 0, "magnetic_order": "none"}, "notes_on_the_results": {"notes": ["The conductivity isn't settled, since at 600 K the calculated widths of its phonons are on average 34.0% of their frequencies, counting none as over 100%, and we trust this perturbation theory only up to 8%. Without four-phonon scattering, whose calculated rates are unsure once they are so high, the mean width would be 12.3%. The fitted force constants give no imaginary phonon.", "Much of the heat would pass by tunnelling between modes, which this method overestimates in a crystal of weakly bound layers, chains or molecules. The solution itself came to 0.50 W/(m K), as a mean over directions. That and the figures below may be far off, and count as no values. In our tests, crystals that were too anharmonic mostly came out at 0.4 to 0.9 times their measured conductivities, but CuI at 4 times. The force constants were fitted to the forces in 50 randomly displaced supercells, with Born charges found by perturbation theory with r²SCAN.", "By direction, the solution came to 0.43 W/(m K) along a, 0.58 along b and 0.49 along c. The lowest isn't settled, since much of it is tunnelling between modes, which this method overestimates across weakly bound layers or chains.", "The heat capacity is 2.40 MJ/(m³ K). In displacements as large as classical thermal motion's, the cubic forces are 25% of the harmonic ones. The strongest bonds set that figure, which says little of a loosely held atom. Over all the modes, most of which carry little heat, the phonons' widths are on average 34.0% of their frequencies, and would be 12.3% without four-phonon scattering. Four-phonon collisions make 43% of the scattering of those that carry the heat.", "Half of the heat is carried by phonons below 27 cm⁻¹, and nine tenths below 426, in a spectrum that reaches 594 and whose widest gap runs from 348 to 412. Half is carried by free paths of over 0.99 nm, in modes that hold 1.2% of the heat capacity. Half is carried by phonons that are faster than 1.1 km/s, and half by those that live longer than 0.96 ps. These medians follow whichever modes still carry the heat, so more scattering can raise them.", "By frequency, in steps of 50 cm⁻¹ from zero, the shares of the heat are 67, 5, 1, 1, 3, 7, 5, 0, 4 and 5%, with 3% above 500. By branch, counted from the lowest at each wavevector, the first 6 carry 16, 14, 13, 5, 10 and 2%, and the other 78 together 39%.", "These are the 8 modes with the largest shares of the heat on this mesh of 189 wavevectors, each with its number of equivalent wavevectors, its frequency, speed and lifetime, and their joint share: branch 5 at q = (1/3, 0, 1/9), ×4, 23 cm⁻¹, 2.0 km/s, 2.2 ps, 3.2%; branch 3 at q = (0, 0, 1/9), ×2, 17 cm⁻¹, 2.1 km/s, 3.0 ps, 3.1%; branch 3 at q = (0, 1/7, 0), ×2, 17 cm⁻¹, 2.0 km/s, 3.6 ps, 3.1%; branch 5 at q = (1/3, 1/7, 0), ×4, 24 cm⁻¹, 2.1 km/s, 1.6 ps, 2.6%; branch 1 at q = (1/3, 0, 1/9), ×4, 13 cm⁻¹, 1.2 km/s, 4.9 ps, 2.6%; branch 2 at q = (0, 0, 1/9), ×2, 12 cm⁻¹, 1.4 km/s, 5.4 ps, 2.5%; branch 2 at q = (1/3, 0, 0), ×2, 9 cm⁻¹, 1.2 km/s, 7.8 ps, 2.3%; branch 1 at q = (1/3, 1/7, 1/9), ×8, 15 cm⁻¹, 1.1 km/s, 2.8 ps, 2.1%. The modes nearest Γ also stand for the longer waves that the mesh misses, so their shares, and those of the lowest frequencies, depend on the mesh. The four-phonon rates are sampled at random, so the lifetime and share of a mode that is scattered mostly that way can be far off.", "It would be 17% higher without four-phonon scattering, the same with one isotope of each element, and the same by relaxation times, which treat every collision as resisting the flow. Tunnelling between modes gives 83% of it, or 0.42 W/(m K), which is left out of the shares of the heat above. Our own correction for the longest sound waves, which phono3py's mesh samples poorly, gives 2% of the conductivity. In grains of 100 nm, whose walls scatter every phonon, it is 0.50 W/(m K), or 100% as much. That includes 0.42 W/(m K) of tunnelling, which was calculated again with the walls' scattering added to the modes' widths. Of the heat in those grains, tunnelling aside, half is carried below 29 cm⁻¹ and nine tenths below 428, and the lowest three branches carry 42%. Tunnelling isn't calculated again for the mean values without four-phonon scattering and with one isotope of each element, but is held at 0.42 W/(m K).", "By the fitted force constants, the lowest optical mode at Γ is 21 cm⁻¹, moving the atoms mostly along c, with 46% of its kinetic energy on Tl, 32% on Te and 23% on F; and the lowest mode of the waves that double the cell, at q = (1/2, 0, 0), is 13 cm⁻¹, moving the atoms mostly along b, with 47% of its kinetic energy on Tl, 30% on Te and 23% on F (11% on F3). Under 40 cm⁻¹ the fit can be off by tens of cm⁻¹, and can hide a weak instability. A mode can be low because its atoms are heavy, so these shares needn't show which atom is held most loosely.", "At 600 K its phonons are strongly damped. Heat then also shifts their frequencies, which is left out, and can change the value by a third or more.", "A separate calculation of its harmonic spectrum, by frozen waves, found no imaginary mode at its own wavevectors.", "The remaining notes are on the crystal's structure and ground state.", "Its volume ends 7% smaller than in the measured structure from which it began. The calculation leaves out thermal and zero-point expansion."]}, "run_times": {"this_property": ["Drawing of randomly displaced supercells: 2 s on 4 vCPUs (AMD EPYC).", "r²SCAN+rVV10 single point, 54 runs: from 7 s (84 atoms, 4 k-points) to 24 s (140 atoms, 3 k-points) on 16 vCPUs (AMD EPYC), summing to 15 min.", "r²SCAN DFPT permittivity and Born charges with their ground state (28 atoms, 24 k-points, further k-points of its own for the field's response): 26 s on 16 vCPUs (AMD EPYC).", "phono3py and FourPhonon, phonon Boltzmann transport with three-phonon scattering and randomly sampled four-phonon processes, after a fit of force constants to given forces (28 atoms, 189 three-phonon q-points): 6.0 min on 16 vCPUs (AMD EPYC).", "Together these used 5.6 vCPU-hours."]}}